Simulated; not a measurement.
{"case": "S in place of Ge or Si at the interface of Si₀.₇₅Ge₀.₂₅ on Si(110)", "method": "The results below are calculated by density functional theory, and not measured. Each follows the name of its functional. The learned potential PET-MAD relaxed 239 starting structures. From its lowest and displacements of the best, r²SCAN in our DFT code (PAW, 500 eV, Gaussian smearing of 0.1 eV) relaxed 40 to 0.02 eV/Å on a shifted 3×3 k-mesh, and gave the listed sites' values on 7×7. The cell keeps the clean superlattice's size. HSE06, also in our DFT code, ran on the whole cell at r²SCAN's structures. Its value is its difference from r²SCAN on 3×3, added to r²SCAN's. Taking that on 2×2 instead moves the energies and shifts that are given by up to 0.01 eV. Band edges are the bulk crystal's in the same functional, placed in the cell by the potential at its atoms. For the lower density, only each region's lowest site, and any undistorted rival of a distorted one, were relaxed again by r²SCAN in a wider cell, with spin where they had it and values on 3×4. The meshes leave a change of under about 0.03 eV between the densities unresolved. A site has spin only where a moment is given. Nothing has spin–orbit coupling.", "check_against_measurements": "Eight partition energies, of B, P and As between Si or Ge and SiGe and of Be and Zn at junctions on GaAs and InP, were compared with values worked out from measured concentrations, after scaling to the measured alloy where that differed. r²SCAN had the preferred side right in all eight and missed them by 0.05 eV (root mean square), and HSE06 by 0.07 eV, against 0.12 eV for guessing no preference. Arsenic was tested only against Ge, and the values on Si are means over two ordered alloys, of which that with 25% Ge gave P no preference. No measurement tested the segregation energies to the interface itself, the shifts, the offsets, any interstitial, any other dopant or host, or any other sort of junction.", "numerical_checks": "In 13 cases at such junctions, r²SCAN single points in VASP came within 0.02 eV of our DFT code's for one segregation energy each and any shift, and a finer k-mesh moved those by up to 0.02 eV. A longer search found no lower site for that energy. In eight more, with Li, Na, Cu, Br, Tl, Pb, Sc and Cd, r²SCAN in VASP came within 0.03 eV.", "limits": "This is one ordered interface at 0 K, with one dopant atom in each cell. It has no steps, dislocations, vacancies, clusters or second phases, which can dominate a real sample, and nothing tests whether so much of the dopant would dissolve.", "interface": "Calculated figures here are r²SCAN's, unless another method is named. The cell is a coherent (110) superlattice of 27 Å of Si and 27 Å of Si₀.₇₅Ge₀.₂₅, in the diamond structure, at r²SCAN's lattice constant of Si (a = 5.444 Å). The Si₀.₇₅Ge₀.₂₅ is compressed by 0.9% in the plane. The Si₀.₇₅Ge₀.₂₅ is an ordered stand-in for the random alloy, in which every atom has one Ge and three Si neighbours. The atoms and the period were relaxed in r²SCAN from the ideal lattice's sites. No intermixed or stepped interface was tried, and there are no dislocations.", "definitions": "The segregation energy is that of the cell with S on the lowest site found at the interface, less that with it on the lowest found in one side's interior, both in place of Ge or Si. It is negative where the dopant prefers the interface, which reaches from about 5.0 Å under the boundary to 3.9 Å over it. The boundary is the height at which Si, below, meets Si₀.₇₅Ge₀.₂₅. The energies in sites count from that lowest site at the interface. Every cell is neutral and has one dopant, so in an interior too the dopants form a sheet. Its carriers can pass to the other side, 1 to 2 nm away, so that reference isn't a bulk crystal's at a set Fermi level. The shift is the rise that the dopant gives to the bands of Si₀.₇₅Ge₀.₂₅ against those of Si, from the electrostatic potential at each side's deep atoms, followed along its slope to the boundary. Only one of the cell's two interfaces is doped. An offset is the edge of Si₀.₇₅Ge₀.₂₅ less that of Si. S was also tried as an interstitial, with DFT only where the potential put that near the lowest. Sites that replace different atoms are compared at the chemical potentials that the crystals Si and Si₃Ge set.", "warnings": ["The alloy is one ordered arrangement. In r²SCAN two such alloys on Si departed from a steady trend with Ge by about 0.1 eV in the conduction offset and 0.06 eV in donors' energies, so smaller values needn't have a random alloy's sign."], "dopant_density_in_1e14_per_cm2": 1.19, "segregation_energy_eV": {"from the interior of Si": {"r2SCAN": -0.09, "HSE06": -0.1}, "from the interior of Si₀.₇₅Ge₀.₂₅": {"r2SCAN": 0.03, "HSE06": 0.03}}, "band_offset_shift_eV": {"r2SCAN": null, "HSE06": null}, "lowest_site_at_the_interface": {"relaxed_in": "r2SCAN", "place": "the second atomic layer of Si₀.₇₅Ge₀.₂₅", "sort": "in place of Ge", "height_over_the_boundary_A": 3.0, "neighbours": "3 Si at 2.38 to 2.40 Å and 1 Ge at 2.71 Å", "replaces_atom": 125}, "partition_energy_eV": {"inside Si₀.₇₅Ge₀.₂₅ less inside Si": {"r2SCAN": -0.12, "HSE06": -0.14}}, "band_offsets_eV": {"r2SCAN": {"clean": {"valence": 0.18, "conduction": -0.09}}, "HSE06": {"clean": {"valence": 0.2, "conduction": -0.09}}}, "at_a_lower_density_in_r2SCAN": {"dopant_density_in_1e14_per_cm2": 0.6, "segregation_energy_eV": {"from the interior of Si": -0.1, "from the interior of Si₀.₇₅Ge₀.₂₅": 0.04}, "band_offset_shift_eV": null, "neighbours_at_the_interface": "3 Si at 2.38 to 2.40 Å and 1 Ge at 2.74 Å"}, "sites": [{"relaxed_in": "r2SCAN", "place": "the interior of Si", "sort": "in place of Si", "height_over_the_boundary_A": -14.4, "neighbours": "4 Si at 2.45 to 2.47 Å", "replaces_atom": 49, "counts_as_the_interface": false, "energy_eV": {"r2SCAN": 0.09, "HSE06": 0.1}}, {"relaxed_in": "r2SCAN", "place": "the interior of Si", "sort": "as an interstitial", "height_over_the_boundary_A": -13.9, "neighbours": "2 Si at 2.10 Å", "largest_move_of_another_atom_A": 0.6, "counts_as_the_interface": false, "energy_eV": {"r2SCAN": 0.19}}, {"relaxed_in": "r2SCAN", "place": "the fifth atomic layer of Si", "sort": "in place of Si", "height_over_the_boundary_A": -8.7, "neighbours": "4 Si at 2.44 to 2.47 Å", "replaces_atom": 73, "counts_as_the_interface": false, "energy_eV": {"r2SCAN": 0.09}}, {"relaxed_in": "r2SCAN", "place": "the third atomic layer of Si", "sort": "in place of Si", "height_over_the_boundary_A": -4.8, "neighbours": "4 Si at 2.44 to 2.48 Å", "replaces_atom": 93, "counts_as_the_interface": true, "energy_eV": {"r2SCAN": 0.08}, "band_offset_shift_eV": {"r2SCAN": null}}, {"relaxed_in": "r2SCAN", "place": "the second atomic layer of Si", "sort": "in place of Si", "height_over_the_boundary_A": -2.9, "neighbours": "4 Si at 2.45 to 2.46 Å", "replaces_atom": 103, "counts_as_the_interface": true, "energy_eV": {"r2SCAN": 0.07}, "band_offset_shift_eV": {"r2SCAN": null}}, {"relaxed_in": "r2SCAN", "place": "the first atomic layer of Si", "sort": "in place of Si", "height_over_the_boundary_A": -1.0, "neighbours": "4 Si at 2.43 to 2.49 Å", "replaces_atom": 111, "counts_as_the_interface": true, "energy_eV": {"r2SCAN": 0.07}, "band_offset_shift_eV": {"r2SCAN": null}}, {"relaxed_in": "r2SCAN", "place": "the first atomic layer of Si₀.₇₅Ge₀.₂₅", "sort": "in place of Ge", "height_over_the_boundary_A": 0.8, "neighbours": "3 Si at 2.36 to 2.37 Å and 1 Ge at 2.80 Å", "replaces_atom": 119, "counts_as_the_interface": true, "energy_eV": {"r2SCAN": 0.0, "HSE06": 0.0}, "band_offset_shift_eV": {"r2SCAN": null, "HSE06": null}}, {"relaxed_in": "r2SCAN", "place": "the second atomic layer of Si₀.₇₅Ge₀.₂₅", "sort": "in place of Ge", "height_over_the_boundary_A": 3.0, "neighbours": "3 Si at 2.38 to 2.40 Å and 1 Ge at 2.71 Å", "replaces_atom": 125, "counts_as_the_interface": true, "energy_eV": {"r2SCAN": 0.0, "HSE06": 0.0}, "band_offset_shift_eV": {"r2SCAN": null, "HSE06": null}}, {"relaxed_in": "r2SCAN", "place": "the interior of Si₀.₇₅Ge₀.₂₅", "sort": "as an interstitial", "height_over_the_boundary_A": 11.2, "neighbours": "2 Si at 2.09 to 2.10 Å", "largest_move_of_another_atom_A": 0.6, "counts_as_the_interface": false, "energy_eV": {"r2SCAN": 0.1}}, {"relaxed_in": "r2SCAN", "place": "the interior of Si₀.₇₅Ge₀.₂₅", "sort": "in place of Ge", "height_over_the_boundary_A": 12.6, "neighbours": "3 Si at 2.38 to 2.39 Å and 1 Ge at 2.71 Å", "replaces_atom": 167, "counts_as_the_interface": false, "energy_eV": {"r2SCAN": -0.03, "HSE06": -0.03}}], "change_in_an_electrons_potential_energy": {"about": "In r²SCAN, with the dopant on that lowest site: the median over the other atoms in slices of 4 Å, against the deep atoms of Si.", "height_over_the_boundary_A": [-25, -21, -17, -13, -10, -6, -2, 2, 6, 10, 14, 18, 21, 25], "eV": [0.0, 0.0, 0.0, 0.0, 0.0, -0.02, -0.09, -0.23, -0.18, -0.09, -0.04, -0.02, -0.01, 0.0]}, "why_null": ["For r²SCAN's shift, HSE06's shift, the lower density's shift and a shift in sites: the doped cell has a partly filled band or bent bands, so that the shift depends on where it's read."], "structures": {"about": "Cartesian positions in Å, both relaxed in r²SCAN. The doped one has the lowest site at the interface, and began from PET-MAD's relaxed structure. Atoms count from 1.", "cell": [[9.4299, 0.0, 0.0], [3.1433, 8.8906, 0.0], [0.0, 0.0, 54.2579]], "boundary_z": 26.69, "clean": ["Si -0.015 0.019 0.723", "Si 6.272 4.464 0.723", "Si 7.082 6.674 0.694", "Si 0.796 2.229 0.694", "Si 7.061 -0.008 0.693", "Si 3.918 4.437 0.693", "Si 3.150 2.212 0.707", "Si 9.436 6.657 0.707", "Si 3.925 7.783 2.631", "Si 7.069 3.338 2.630", "Si 6.284 7.782 2.619", "Si 9.428 3.337 2.619", "Si 6.284 1.113 2.619", "Si 3.141 5.558 2.619", "Si 3.930 1.110 2.634", "Si 10.217 5.555 2.634", "Si 3.139 2.227 4.552", "Si 9.427 6.672 4.551", "Si 7.069 6.668 4.545", "Si 0.782 2.223 4.546", "Si 7.073 0.002 4.546", "Si 3.929 4.448 4.546", "Si 0.000 0.000 4.557", "Si 6.286 4.445 4.557", "Si 3.926 1.113 6.475", "Si 10.213 5.559 6.475", "Si 6.285 7.780 6.472", "Si 9.428 3.336 6.473", "Si 3.928 7.780 6.479", "Si 7.071 3.335 6.480", "Si 6.285 1.113 6.472", "Si 3.141 5.558 6.472", "Si -0.002 0.001 8.402", "Si 6.284 4.447 8.402", "Si 7.071 6.669 8.398", "Si 0.784 2.224 8.399", "Si 7.070 0.001 8.398", "Si 3.926 4.446 8.398", "Si 3.141 2.224 8.400", "Si 9.428 6.669 8.401", "Si 3.927 7.781 10.326", "Si 7.070 3.336 10.326", "Si 6.285 7.781 10.324", "Si 9.428 3.336 10.324", "Si 6.285 1.113 10.324", "Si 3.142 5.558 10.324", "Si 3.928 1.112 10.325", "Si 10.214 5.558 10.325", "Si 3.141 2.223 12.250", "Si 9.428 6.669 12.249", "Si 7.070 6.669 12.249", "Si 0.784 2.224 12.249", "Si 7.070 0.001 12.249", "Si 3.927 4.446 12.249", "Si -0.002 0.001 12.250", "Si 6.284 4.446 12.251", "Si 3.927 1.113 14.175", "Si 10.214 5.558 14.175", "Si 6.285 7.781 14.175", "Si 9.428 3.335 14.175", "Si 3.928 7.780 14.174", "Si 7.071 3.335 14.174", "Si 6.285 1.112 14.175", "Si 3.142 5.558 14.175", "Si -0.001 0.001 16.098", "Si 6.285 4.446 16.099", "Si 7.071 6.669 16.100", "Si 0.784 2.223 16.100", "Si 7.071 0.001 16.101", "Si 3.927 4.447 16.100", "Si 3.142 2.224 16.099", "Si 9.428 6.669 16.100", "Si 3.928 7.780 18.023", "Si 7.071 3.335 18.023", "Si 6.285 7.780 18.025", "Si 9.429 3.335 18.026", "Si 6.285 1.112 18.026", "Si 3.142 5.557 18.027", "Si 3.927 1.113 18.024", "Si 10.214 5.557 18.024", "Si 3.142 2.222 19.949", "Si 9.429 6.668 19.949", "Si 7.071 6.670 19.952", "Si 0.785 2.224 19.952", "Si 7.071 0.000 19.952", "Si 3.929 4.445 19.952", "Si -0.001 0.002 19.945", "Si 6.285 4.447 19.945", "Si 3.930 1.110 21.873", "Si 10.217 5.555 21.873", "Si 6.284 7.779 21.879", "Si 9.427 3.334 21.879", "Si 3.926 7.782 21.868", "Si 7.070 3.336 21.867", "Si 6.287 1.113 21.878", "Si 3.144 5.558 21.877", "Si 0.000 -0.002 23.793", "Si 6.287 4.443 23.793", "Si 7.073 6.667 23.804", "Si 0.787 2.222 23.804", "Si 7.071 0.000 23.804", "Si 3.929 4.446 23.805", "Si 3.141 2.227 23.791", "Si 9.427 6.672 23.791", "Si 3.941 7.763 25.700", "Si 7.084 3.317 25.700", "Si 6.295 7.789 25.729", "Si 9.438 3.343 25.729", "Si 6.274 1.107 25.730", "Si 3.131 5.552 25.730", "Si 3.920 1.123 25.716", "Si 10.207 5.568 25.717", "Si 3.149 2.214 27.658", "Si 9.435 6.659 27.658", "Si 7.085 6.703 27.667", "Si 0.799 2.258 27.667", "Si 7.035 -0.001 27.667", "Si 3.892 4.444 27.667", "Ge -0.014 0.020 27.631", "Ge 6.273 4.465 27.631", "Si 3.937 1.100 29.586", "Si 10.224 5.545 29.586", "Si 6.313 7.774 29.617", "Si 9.456 3.328 29.617", "Ge 3.931 7.776 29.623", "Ge 7.075 3.331 29.623", "Si 6.283 1.084 29.617", "Si 3.139 5.530 29.617", "Si -0.003 0.005 31.581", "Si 6.283 4.451 31.580", "Si 7.046 6.670 31.565", "Si 0.760 2.225 31.566", "Si 7.080 0.026 31.566", "Si 3.936 4.472 31.566", "Ge 3.138 2.232 31.533", "Ge 9.424 6.676 31.532", "Si 3.937 7.769 33.492", "Si 7.080 3.324 33.492", "Si 6.283 7.753 33.515", "Si 9.427 3.308 33.515", "Si 6.313 1.106 33.515", "Si 3.169 5.551 33.515", "Ge 3.934 1.104 33.529", "Ge 10.220 5.550 33.529", "Si 3.139 2.230 35.480", "Si 9.425 6.675 35.481", "Si 7.078 6.693 35.465", "Si 0.792 2.247 35.465", "Si 7.047 0.003 35.465", "Si 3.904 4.448 35.465", "Ge -0.004 0.006 35.440", "Ge 6.283 4.451 35.440", "Si 3.936 1.102 37.393", "Si 10.223 5.547 37.392", "Si 6.312 7.774 37.415", "Si 9.456 3.329 37.414", "Ge 3.933 7.771 37.436", "Ge 7.078 3.326 37.435", "Si 6.283 1.085 37.415", "Si 3.140 5.530 37.415", "Si -0.006 0.008 39.385", "Si 6.281 4.453 39.384", "Si 7.047 6.672 39.365", "Si 0.760 2.227 39.365", "Si 7.077 0.024 39.365", "Si 3.934 4.470 39.365", "Ge 3.139 2.228 39.342", "Ge 9.425 6.673 39.341", "Si 3.935 7.770 41.296", "Si 7.079 3.325 41.295", "Si 6.282 7.753 41.316", "Si 9.426 3.308 41.316", "Si 6.312 1.106 41.315", "Si 3.169 5.552 41.315", "Ge 3.934 1.104 41.338", "Ge 10.220 5.550 41.338", "Si 3.136 2.231 43.287", "Si 9.423 6.676 43.287", "Si 7.076 6.692 43.266", "Si 0.789 2.247 43.266", "Si 7.046 0.004 43.266", "Si 3.903 4.450 43.265", "Ge -0.005 0.005 43.245", "Ge 6.281 4.450 43.244", "Si 3.934 1.103 45.199", "Si 10.221 5.549 45.199", "Si 6.313 7.775 45.215", "Si 9.456 3.330 45.215", "Ge 3.934 7.772 45.240", "Ge 7.077 3.327 45.240", "Si 6.281 1.086 45.216", "Si 3.138 5.531 45.215", "Si -0.008 0.010 47.188", "Si 6.279 4.455 47.188", "Si 7.047 6.672 47.166", "Si 0.760 2.227 47.166", "Si 7.076 0.025 47.165", "Si 3.932 4.470 47.165", "Ge 3.139 2.228 47.151", "Ge 9.426 6.673 47.151", "Si 3.932 7.773 49.100", "Si 7.076 3.328 49.100", "Si 6.279 7.753 49.114", "Si 9.423 3.308 49.114", "Si 6.313 1.108 49.114", "Si 3.170 5.553 49.114", "Ge 3.935 1.102 49.148", "Ge 10.222 5.549 49.149", "Si 3.134 2.234 51.095", "Si 9.420 6.680 51.095", "Si 7.074 6.695 51.063", "Si 0.788 2.250 51.063", "Si 7.045 0.005 51.064", "Si 3.902 4.451 51.064", "Ge -0.003 0.003 51.057", "Ge 6.283 4.449 51.057", "Si 3.921 1.121 53.023", "Si 10.208 5.566 53.023", "Si 6.323 7.781 53.014", "Si 9.467 3.336 53.014", "Ge 3.941 7.761 53.052", "Ge 7.085 3.316 53.051", "Si 6.271 1.078 53.013", "Si 3.128 5.523 53.013"], "doped": ["Si -0.014 0.035 0.703", "Si 6.273 4.480 0.703", "Si 7.082 6.691 0.674", "Si 0.796 2.246 0.674", "Si 7.062 0.009 0.674", "Si 3.919 4.454 0.674", "Si 3.149 2.230 0.687", "Si 9.436 6.675 0.687", "Si 3.925 7.801 2.610", "Si 7.068 3.356 2.611", "Si 6.284 7.800 2.599", "Si 9.427 3.354 2.599", "Si 6.283 1.131 2.599", "Si 3.140 5.577 2.599", "Si 3.929 1.127 2.613", "Si 10.215 5.573 2.613", "Si 3.138 2.245 4.530", "Si 9.425 6.691 4.530", "Si 7.067 6.687 4.525", "Si 0.781 2.242 4.525", "Si 7.070 0.022 4.525", "Si 3.927 4.467 4.525", "Si -0.003 0.019 4.535", "Si 6.284 4.464 4.536", "Si 3.924 1.133 6.454", "Si 10.211 5.579 6.454", "Si 6.282 7.801 6.451", "Si 9.425 3.356 6.451", "Si 3.925 7.800 6.458", "Si 7.068 3.355 6.459", "Si 6.282 1.133 6.451", "Si 3.138 5.578 6.451", "Si -0.006 0.023 8.379", "Si 6.281 4.468 8.380", "Si 7.067 6.690 8.377", "Si 0.781 2.245 8.377", "Si 7.067 0.022 8.377", "Si 3.923 4.467 8.377", "Si 3.138 2.245 8.378", "Si 9.425 6.690 8.378", "Si 3.923 7.802 10.303", "Si 7.066 3.357 10.304", "Si 6.280 7.802 10.302", "Si 9.424 3.357 10.302", "Si 6.280 1.135 10.302", "Si 3.137 5.580 10.302", "Si 3.923 1.134 10.303", "Si 10.210 5.580 10.303", "Si 3.136 2.247 12.227", "Si 9.423 6.692 12.227", "Si 7.065 6.692 12.227", "Si 0.779 2.247 12.227", "Si 7.065 0.024 12.227", "Si 3.922 4.469 12.227", "Si -0.007 0.024 12.226", "Si 6.279 4.469 12.228", "Si 3.921 1.136 14.152", "Si 10.208 5.581 14.152", "Si 6.278 7.804 14.152", "Si 9.422 3.359 14.152", "Si 3.921 7.804 14.149", "Si 7.064 3.359 14.152", "Si 6.278 1.136 14.151", "Si 3.135 5.581 14.152", "Si -0.010 0.026 16.071", "Si 6.277 4.471 16.075", "Si 7.063 6.693 16.077", "Si 0.776 2.248 16.077", "Si 7.063 0.025 16.077", "Si 3.920 4.471 16.077", "Si 3.133 2.249 16.075", "Si 9.420 6.694 16.075", "Si 3.919 7.805 17.993", "Si 7.062 3.360 17.999", "Si 6.276 7.806 18.002", "Si 9.419 3.361 18.002", "Si 6.275 1.138 18.002", "Si 3.132 5.583 18.002", "Si 3.918 1.138 18.000", "Si 10.205 5.584 18.000", "Si 3.131 2.250 19.925", "Si 9.418 6.695 19.925", "Si 7.061 6.695 19.928", "Si 0.774 2.250 19.927", "Si 7.061 0.027 19.927", "Si 3.917 4.472 19.928", "Si -0.013 0.029 19.912", "Si 6.273 4.475 19.920", "Si 3.919 1.137 21.849", "Si 10.204 5.582 21.849", "Si 6.272 7.807 21.853", "Si 9.414 3.361 21.852", "Si 3.915 7.809 21.832", "Si 7.057 3.366 21.843", "Si 6.276 1.142 21.852", "Si 3.131 5.586 21.853", "Si -0.013 0.029 23.757", "Si 6.274 4.474 23.771", "Si 7.061 6.698 23.780", "Si 0.773 2.251 23.777", "Si 7.060 0.028 23.777", "Si 3.914 4.473 23.780", "Si 3.125 2.256 23.762", "Si 9.414 6.703 23.762", "Si 3.938 7.778 25.645", "Si 7.075 3.342 25.672", "Si 6.284 7.824 25.704", "Si 9.426 3.372 25.700", "Si 6.263 1.135 25.700", "Si 3.112 5.582 25.704", "Si 3.906 1.163 25.692", "Si 10.185 5.604 25.692", "Si 3.143 2.263 27.642", "Si 9.404 6.690 27.642", "Si 7.042 6.730 27.648", "Si 0.802 2.310 27.642", "Si 6.997 0.023 27.642", "Si 3.893 4.502 27.647", "Ge -0.079 0.126 27.454", "Ge 6.269 4.483 27.606", "Si 3.905 1.131 29.565", "Si 10.218 5.595 29.565", "Si 6.340 7.785 29.628", "Si 9.469 3.360 29.594", "S 3.957 7.753 29.682", "Ge 7.073 3.346 29.601", "Si 6.262 1.092 29.594", "Si 3.132 5.516 29.626", "Si 0.001 0.015 31.619", "Si 6.292 4.453 31.567", "Si 7.028 6.675 31.568", "Si 0.772 2.228 31.523", "Si 7.087 0.025 31.523", "Si 3.952 4.500 31.567", "Ge 3.144 2.260 31.516", "Ge 9.409 6.691 31.516", "Si 3.953 7.763 33.490", "Si 7.089 3.326 33.474", "Si 6.293 7.761 33.513", "Si 9.432 3.292 33.486", "Si 6.341 1.106 33.486", "Si 3.173 5.556 33.512", "Ge 3.953 1.112 33.506", "Ge 10.222 5.545 33.506", "Si 3.153 2.232 35.462", "Si 9.434 6.673 35.463", "Si 7.090 6.696 35.455", "Si 0.806 2.251 35.441", "Si 7.055 0.002 35.441", "Si 3.912 4.450 35.455", "Ge 0.002 0.014 35.426", "Ge 6.291 4.456 35.423", "Si 3.946 1.106 37.375", "Si 10.232 5.550 37.375", "Si 6.323 7.779 37.401", "Si 9.468 3.332 37.392", "Ge 3.945 7.774 37.422", "Ge 7.089 3.328 37.417", "Si 6.293 1.087 37.392", "Si 3.148 5.534 37.401", "Si 0.003 0.014 39.368", "Si 6.291 4.458 39.366", "Si 7.056 6.676 39.349", "Si 0.770 2.231 39.344", "Si 7.086 0.030 39.344", "Si 3.944 4.475 39.349", "Ge 3.148 2.234 39.324", "Ge 9.434 6.679 39.324", "Si 3.943 7.778 41.279", "Si 7.087 3.332 41.277", "Si 6.290 7.760 41.298", "Si 9.434 3.315 41.294", "Si 6.320 1.113 41.294", "Si 3.178 5.559 41.298", "Ge 3.942 1.110 41.320", "Ge 10.229 5.556 41.320", "Si 3.144 2.240 43.268", "Si 9.430 6.685 43.268", "Si 7.084 6.702 43.248", "Si 0.797 2.257 43.246", "Si 7.053 0.013 43.246", "Si 3.910 4.458 43.248", "Ge 0.002 0.015 43.227", "Ge 6.289 4.460 43.226", "Si 3.939 1.114 45.181", "Si 10.226 5.560 45.181", "Si 6.318 7.786 45.197", "Si 9.461 3.341 45.196", "Ge 3.940 7.782 45.223", "Ge 7.083 3.336 45.221", "Si 6.286 1.095 45.196", "Si 3.143 5.541 45.197", "Si -0.003 0.021 47.169", "Si 6.284 4.466 47.168", "Si 7.050 6.684 47.147", "Si 0.764 2.239 47.147", "Si 7.080 0.038 47.146", "Si 3.937 4.483 47.147", "Ge 3.142 2.241 47.132", "Ge 9.429 6.686 47.132", "Si 3.935 7.788 49.082", "Si 7.078 3.342 49.082", "Si 6.282 7.766 49.095", "Si 9.425 3.321 49.095", "Si 6.316 1.122 49.095", "Si 3.173 5.568 49.095", "Ge 3.938 1.116 49.129", "Ge 10.225 5.561 49.129", "Si 3.136 2.249 51.075", "Si 9.423 6.694 51.075", "Si 7.077 6.710 51.045", "Si 0.791 2.265 51.044", "Si 7.047 0.020 51.044", "Si 3.903 4.466 51.045", "Ge -0.002 0.019 51.038", "Ge 6.285 4.464 51.038", "Si 3.922 1.137 53.004", "Si 10.209 5.582 53.004", "Si 6.324 7.798 52.994", "Si 9.467 3.352 52.994", "Ge 3.943 7.776 53.032", "Ge 7.086 3.331 53.031", "Si 6.272 1.093 52.994", "Si 3.129 5.538 52.994"]}, "run_times": ["r²SCAN relaxation in our DFT code, 43 runs (224 to 225 atoms): 134 to 790 s each on 16 vCPUs (AMD EPYC, Intel Xeon).", "search of the dopant's sites with the learned potential PET-MAD (224 atoms): 599 s on 16 vCPUs (AMD EPYC).", "r²SCAN single point in our DFT code, 13 runs (2 to 225 atoms): 4 to 351 s each on 16 vCPUs (AMD EPYC).", "run in our DFT code that needed a larger machine, 8 runs (224 atoms): 328 to 415 s each on 16 vCPUs (AMD EPYC).", "r²SCAN single point in our DFT code, 23 runs (224 to 448 atoms): 195 to 694 s each on 32 vCPUs (AMD EPYC).", "r²SCAN relaxation in our DFT code, 5 runs (224 to 448 atoms): 118 to 451 s each on 32 vCPUs (AMD EPYC).", "r²SCAN single point in our DFT code (224 atoms): 632 s on 60 vCPUs (AMD EPYC).", "HSE06 single point in our DFT code, 5 runs (224 atoms): 194 to 514 s each on 60 vCPUs (AMD EPYC, Intel Xeon).", "HSE06 single point in our DFT code, 2 runs (2 to 8 atoms): 7 to 12 s each on 16 vCPUs (AMD EPYC).", "HSE06 single point in our DFT code, 5 runs (224 atoms): 109 to 201 s each on 32 vCPUs (AMD EPYC).", "HSE06 single point in our DFT code, 3 runs (224 atoms): 2,808 to 3,761 s each on 60 vCPUs (AMD EPYC).", "r²SCAN band edges of a bulk crystal in our DFT code, 4 runs (2 to 8 atoms): 4 to 16 s each on 16 vCPUs (AMD EPYC).", "HSE06 band edges of a bulk crystal in our DFT code, 2 runs (2 to 8 atoms): 6 to 18 s each on 16 vCPUs (AMD EPYC)."]}